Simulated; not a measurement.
{"formula": "LaCuSnSe3", "space_group": "Pnma", "property": "orbital make-up of the electronic states", "method": {"name": "r²SCAN, with Löwdin's projections of the states", "program": "our DFT code", "known_error": "In our tests on 61 crystals, our DFT code and VASP agreed within 0.05 eV on a centre and 1 point on a share nine times in ten, but another choice of orbitals often changes a share by 10 to 60% of itself, and typically moves a centre by 0.1 eV, or by 0.3 for an early metal's d and 0.7 for a metal's p."}, "notes": ["Our DFT code projects the states on free atoms' orbitals, made orthogonal by Löwdin's method, and our own script averages over energy, so counts and shares are approximate.", "A shell's centre is the mean energy of the middle 80% of its filled states, over all its element's atoms, and its marks are the means around their 10% and 90% points. Its count includes its share of the bonds, so a formally empty shell has one too.", "Energies are from the valence-band top, and states are counted down to −12 eV, or −17 for La 5d, Sn 5s, Sn 5p and Se 4p. A shell may have gaps between its marks, so its centre is a mean and needn't be a level. Weight in a distant band can pull a mark far out, and the centre too.", "The shares of the highest filled and the lowest empty state are means over any states that are degenerate with them. Those within 0.3 eV can differ, since a flatter band nearby can outweigh that state.", "The rest of the states lies in shells that aren't named, such as most elements' outer s, or in no orbital, as between the atoms. Most metals' empty p shells aren't projected on, so their neighbours' counts and shares take in part of that weight.", "The d shell of La is wide enough to take in part of the neighbours' states, so its weight in the filled states can be too high.", "The f shell of La is empty in the free atom, so its count is mixed in from other states, and its weight in the filled states depends much on the projection.", "r²SCAN puts the empty f levels of La too low, so their share of the lowest empty states can be too high.", "These states are calculated without spin–orbit coupling, which would split Se 4p and Sn 5p.", "The remaining notes are on the crystal's structure and ground state.", "r²SCAN puts Cu's and Ag's filled d levels too high, so such a compound's gap is typically 0.6 to 1.1 eV too narrow, and can close."], "values": {"filled_shells": {"La 5d": {"electrons_per_atom": 1.8, "centre_eV": null, "lower_mark_eV": null, "upper_mark_eV": -0.9}, "La 4f": {"electrons_per_atom": 0.2, "centre_eV": -1.59, "lower_mark_eV": -3.6, "upper_mark_eV": -0.4}, "Cu 3d": {"electrons_per_atom": 9.8, "centre_eV": -1.82, "lower_mark_eV": -3.3, "upper_mark_eV": -0.8}, "Sn 5s": {"electrons_per_atom": 1.9, "centre_eV": -5.76, "lower_mark_eV": -8.5, "upper_mark_eV": -1.0}, "Sn 5p": {"electrons_per_atom": 1.7, "centre_eV": null, "lower_mark_eV": null, "upper_mark_eV": -1.0}, "Se 4p": {"electrons_per_atom": 4.6, "centre_eV": -2.87, "lower_mark_eV": -5.0, "upper_mark_eV": -0.8}}, "shares_within_0.3_eV_of_the_valence_band_top_percent": {"Se 4p": 52, "Cu 3d": 22, "Sn 5s": 10, "Sn 5p": 7, "La 4f": 3, "La 5d": 3, "the rest": 3}, "shares_within_0.3_eV_of_the_conduction_band_bottom_percent": {"Sn 5p": 64, "Se 4p": 7, "La 5d": 5, "La 4f": 4, "Cu 3d": 2, "Sn 5s": 1, "the rest": 17}, "shares_of_the_highest_filled_state_percent": {"Se 4p": 55, "Sn 5s": 25, "Sn 5p": 8, "Cu 3d": 4, "La 5d": 3, "La 4f": 2, "the rest": 3}, "shares_of_the_lowest_empty_state_percent": {"Sn 5p": 67, "La 5d": 4, "Se 4p": 3, "Cu 3d": 3, "La 4f": 3, "the rest": 19}}, "structure": {"cell": {"a": 8.445, "b": 4.279, "c": 16.669}, "sites": [["La", "4c", 0.2384, 0.25, 0.0401], ["Cu", "4c", 0.1231, 0.25, 0.3711], ["Sn", "4c", 0.1023, 0.25, 0.763], ["Se", "4c", 0.0151, 0.25, 0.5988], ["Se", "4c", 0.1886, 0.25, 0.2241], ["Se", "4c", 0.3784, 0.25, 0.435]], "relaxed_in": "r²SCAN", "starting_structure": "a calculated one from the Open Quantum Materials Database"}, "ground_state": {"method": "r²SCAN", "program": "our DFT code", "energy_above_hull_meV_per_atom": 58, "magnetic_order": "none"}, "notes_on_the_results": {"notes": ["Part of La 5d lies far down, among the s bands, which pull its lower mark down to −11.2 eV, and can pull its centre too, which comes out at −3.50 eV, so neither is given as a value.", "Part of Sn 5p lies far down, among the s bands, which pull its lower mark down to −11.7 eV, and can pull its centre too, which comes out at −3.95 eV, so neither is given as a value."]}, "run_times": {"this_property": ["Our DFT code, r²SCAN single point with density of states (24 atoms, 54 k-points, 364-point k-mesh for the density of states): 2.3 min on 16 vCPUs (Intel Xeon)."]}}